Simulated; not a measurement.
{"formula": "Sr2YFe3O8", "space_group": "P4/mmm", "property": "magnetic ground state among collinear orders", "method": {"name": "r²SCAN+U (U = 2.5 eV on Fe)", "program": "dft", "known_error": "On oxides and halides with a U in our tests, it told rightly whether a magnet has a net moment or is an antiferromagnet in 158 of 184, missed measured ordered moments by 0.3 μB on average, and gave an order to 10 of 11 that really have none. Its competing phases and elements may have used one too. Put on one zero, their energies agreed within 0.13 meV per atom in nine of ten, but about one magnetic run in fifty ended in another state."}, "notes": ["The moments are spins alone, and a site's is that within a sphere whose radius is about 0.4 of its atom's shortest bond.", "A label such as Fe1 counts that element's sites, in the structure's order.", "In our tests on oxides, the gap in r²SCAN with a U missed measured ones by 0.5 eV on average, and was about as often too wide as too narrow."], "caution": "Some of these results are doubtful; see the notes after them.", "structure": {"cell": {"a": 3.862, "c": 11.723}, "sites": [["Sr", "2g", 0, 0, 0.3482], ["Y", "1a", 0, 0, 0], ["Fe", "1d", 0.5, 0.5, 0.5], ["Fe", "2h", 0.5, 0.5, 0.163], ["O", "2e", 0, 0.5, 0.5], ["O", "2h", 0.5, 0.5, 0.3199], ["O", "4i", 0, 0.5, 0.119]], "relaxed_in": "r²SCAN+U (U = 2.5 eV on Fe)", "starting_structure": "a calculated one from the Materials Project"}, "values": {"magnetic_order": "antiferromagnetic", "kind_of_order_is_decided_in_this_method": true, "net_moment_μB_per_formula_unit": 0.0, "site_moments_μB": {"Fe1": [3.83, -3.83], "Fe2": [3.7, -3.7], "O2": [0.15, -0.15]}, "list_of_orders": [{"order": "the ground state's order (spins opposed in all of the Fe2–Fe2 pairs at 3.85 Å, all of the Fe1–Fe1 pairs at 3.87 Å, all of the Fe2–Fe2 pairs at 3.87 Å and all of the Fe1–Fe2 pairs at 3.98 Å)", "energy_meV_per_magnetic_atom": -273}, {"order": "spins opposed in none of the Fe2–Fe2 pairs at 3.85 Å, all of the Fe1–Fe1 pairs at 3.87 Å, all of the Fe2–Fe2 pairs at 3.87 Å and all of the Fe1–Fe2 pairs at 3.98 Å", "energy_meV_per_magnetic_atom": -266}, {"order": "spins opposed in all of the Fe2–Fe2 pairs at 3.85 Å, all of the Fe1–Fe1 pairs at 3.87 Å, all of the Fe2–Fe2 pairs at 3.87 Å and none of the Fe1–Fe2 pairs at 3.98 Å", "energy_meV_per_magnetic_atom": -202}, {"order": "parallel spins", "energy_meV_per_magnetic_atom": 0}]}, "ground_state": {"method": "r²SCAN+U", "program": "dft", "energy_above_hull_meV_per_atom": 0}, "notes_on_the_results": {"notes": ["By their coarse meshes of k-points, the list's energies can be several meV off.", "Spins are opposed in all of the Fe2–Fe2 pairs at 3.82 Å and in all of the Fe1–Fe1 pairs at 3.86 Å. The pairs that O bridges at over 140° are Fe–O–Fe at 3.86 Å (150 to 180°) and 3.95 Å (180°), all opposed.", "This is the lowest state found from 14 collinear starts. The list's distances and energies, per Fe, are from rougher runs with fewer k-points, on the structure relaxed from parallel spins. With the two compared states relaxed and with the full k-points, this state lies 279 meV per Fe below parallel spins. The list leaves out further states, from −195 up. In the list, the state at 0 is a metal."]}}